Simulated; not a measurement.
{"property": "hyperfine couplings of a paramagnetic defect, as ESR and ENDOR would see them", "host": "diamond", "formula": "C", "defect": "Si on a site of C next to a vacancy of C", "symbol": "Si_C–v_C", "charge": -1, "spin_S": "1/2", "method": "Every coupling is calculated by DFT, and not measured, in the plane-wave PAW program VASP 6.6.1 (a patched build), with the tensors as in Szász, Hornos, Marsman and Gali (Phys. Rev. B 88, 075202). Each is under its method's name: the screened hybrid HSE06; DD-PBE0, an unscreened hybrid with a share of 1/ε∞ = 0.173 of exact exchange (with ε∞ from r²SCAN in our DFT code); the meta-GGA r²SCAN; or the GGA PBEsol. With less exact exchange a trapped carrier tends to spread further. The cell has 216 sites, on r²SCAN's lattice from our DFT code, with the Γ point alone, a cutoff of 400 eV and the PAW files C and Si_GW. The starting structure and the spin came from an earlier search over sites, shapes and spins, in r²SCAN and HSE06 in our DFT code. That state was first relaxed more tightly in HSE06 in that program. HSE06 relaxed it at that spin, aiming at forces under 0.05 eV/Å. Each method was then made self-consistent at that one structure and spin, from HSE06's orbitals. The contact term includes VASP's perturbative term for the core's polarisation at C, which VASP finds with a GGA's potential in every method. It leaves out the frozen core's polarisation at Si. The calculation is scalar-relativistic, with no spin–orbit coupling, and so has no g shift and no orbital term. It has no vibrations either. Nuclear spins, moments and abundances are from EasySpin's table, after Stone (IAEA INDC(NDS)-0658 and 0650).", "lab_check": "For nuclei other than transition-metal guests' own, the method passed its check against 73 measured couplings of 45 centres: HSE06's median error in a coupling's size was 7%, with 65 within 30%. DD-PBE0's was 7%, r²SCAN's 10% and PBEsol's 19%. HSE06's median error in 16 measured quadrupole couplings' sizes was 8%, and 58 of 71 centres had the point group of their source's model. Signs weren't checked, and many of the measured values were read from abstracts or from others' tables. Another 8 measured centres have no finished calculation.", "known_error": "In tests in HSE06 on a few centres, the largest coupling of the atom with the most spin changed by up to 7% in a cell twice as large (5 centres, in SiC, AlN, Si₃N₄ and HfO₂), by up to 3% with a higher cutoff and finer grids (9 centres), and by under 1% when relaxed further (10). In the first two of those tests, weaker couplings changed by up to 11% and 6%. All of those were at the Γ point. For five more centres in smaller cells of InGaZnO₄, In₂O₃ and ZnO, three of them at a mean-value point, the higher cutoff and finer grids changed none by over 4%. In narrower gaps the spin reaches further, and the errors are larger: for Se⁺ in Si, in PBEsol, 512 sites on a mesh changed the nearest Si's coupling by about 20%, and a weaker one by over a factor of two. Each PAW file was tested on a few small radicals or free ions, against all-electron X2C in PySCF in the same functional, with the coupling's operator by our own code. Each isotope below has VASP's error in a for the worst test with s-like spin, and for the worst with pure p or d spin, whose a comes from polarisation alone, where there was such a test. Those errors are percentages of the all-electron HSE06 value, and a positive one lies on the side away from zero. With p or d spin, much of r²SCAN's and PBEsol's difference from HSE06 in a is this error in the core's treatment, so b and the atoms' spins compare the functionals more fairly. The field gradients weren't tested in that way. Quadrupole couplings of B, Zn, Ga, Ge and In may be somewhat off. Searching 61 defects again, with three times the random moves, found a lower state at 7 of their 183 stable charges (4%).", "definitions": "Couplings are for H = S·A·I, with the state's whole spin S, and include the sign of the isotope's magnetic moment. The isotropic part a is the contact term. The axial part b is half of the dipolar principal value of largest size, so an axial tensor has a + 2b along its axis and a − b across it. At g = 2, 28.0 MHz splits a line by 1 mT. Vzz is the electric field gradient's principal value of largest size, and η is |Vxx − Vyy|/|Vzz|. In the methods other than HSE06, b and Vzz are from the principal values whose axes lie nearest to HSE06's. An atom's spin is the net spin, in electrons, of all the space that is nearer to it than to any other atom, so a vacancy's is shared among its neighbours. The parts by angular momentum are those within its PAW sphere, which misses much of a diffuse orbital and can take in some of a neighbour's. Places are in Å from the defect's middle. They and the axes are in the Cartesian frame of the primitive cell below. A small v is a vacancy.", "notes": ["The energy changes little in HSE06 as the spin is shared otherwise among its atoms, so a real centre may share it otherwise, or show an average."], "structure_in_HSE06": {"in_words": "One Si lies about midway between a 4-fold site of C and a 4-fold site of C, both empty, with 6 C at 1.96 to 1.99 Å.", "atoms_as_element_x_y_z_spin": ["Si 0.00 0.00 0.00 0.02", "C 0.55 -1.32 -1.34 0.05", "C -0.55 1.32 1.34 0.05", "C 1.34 1.32 -0.55 0.05", "C -1.34 -1.32 0.55 0.05", "C -1.35 0.56 -1.35 0.23", "C 1.35 -0.56 1.35 0.23"]}, "spin_on_all_atoms_by_element": {"HSE06": {"C": 0.98, "Si": 0.02}, "DD-PBE0": {"C": 0.98, "Si": 0.02}, "r²SCAN": {"C": 0.99, "Si": 0.01}, "PBEsol": {"C": 0.96, "Si": 0.04}}, "isotopes": {"²⁹Si": {"I": "1/2", "γ/2π_MHz/T": -8.465, "natural_abundance_percent": 4.6832, "tests_on_radicals": {"with s-like spin": {"all_electron_a_in_HSE06_MHz": -416, "VASP's_error_percent": {"HSE06": 1, "r²SCAN": -5, "PBEsol": 2}}, "with pure p spin": {"all_electron_a_in_HSE06_MHz": -145, "VASP's_error_percent": {"HSE06": 3, "r²SCAN": -15, "PBEsol": 8}}, "VASP's_error_in_b_in_HSE06_percent": -1}}, "¹³C": {"I": "1/2", "γ/2π_MHz/T": 10.708, "natural_abundance_percent": 1.07, "tests_on_radicals": {"with s-like spin": {"all_electron_a_in_HSE06_MHz": 288, "VASP's_error_percent": {"HSE06": 1, "r²SCAN": 9, "PBEsol": 5}}, "with pure p spin": {"all_electron_a_in_HSE06_MHz": 83.2, "VASP's_error_percent": {"HSE06": 5, "r²SCAN": 40, "PBEsol": 19}}, "VASP's_error_in_b_in_HSE06_percent": 3}}}, "about_the_shells": "No symmetry was imposed on the runs. The approximate point group has those of the crystal's operations that keep the nearby atoms within 0.07 Å (0.2 Å in a flexible network, if its bonds match), and the main spins and their couplings within 15%, in HSE06 or on a mesh if one was run. Spins and tensors are averaged over it, since the supercell and its k-point often have less symmetry than the defect. Where they split like nuclei by more than that, the group found is too low. A shell is the nuclei of one element that lie about as far from the defect's middle and whose principal values match within about 5% of the largest, by symmetry or by chance. Its values are their mean, and its place, neighbours and axis are those of one of them. Only the defect's own atoms, those with the most spin and the most strongly coupled are given, and none that lies nearly as close to the defect's image in the next cell. The values are for one frozen structure, whose spin can be gathered on fewer atoms than ESR finds. A real centre that hops or tunnels between like distortions shows their average, and one on another of the host's sites may differ.", "approximate_point_group": "C2h", "shells": [{"nucleus": "²⁹Si", "count": 1, "role": "the defect's own", "place_Å": "0.00 0.00 0.00", "from_the_nearest_atom_with_the_most_spin_Å": 1.99, "neighbours": "6 C at 1.96 to 1.99 Å", "spin_on_each_atom": {"HSE06": 0.016, "DD-PBE0": 0.021, "r²SCAN": 0.014, "PBEsol": 0.036}, "spin_in_its_sphere_in_HSE06": {"s": -0.01, "p": -0.024, "d": 0.048}, "isotropic_a_MHz": {"HSE06": 87.1, "DD-PBE0": 73.5, "r²SCAN": 69.6, "PBEsol": 34.4}, "axial_b_MHz": {"HSE06": 3.46, "DD-PBE0": 2.81, "r²SCAN": 2.89, "PBEsol": 0.95}, "principal_values_in_HSE06_MHz": [94.0, 84.8, 82.5], "axis_of_b_in_HSE06": "-0.57 0.58 -0.57"}, {"nucleus": "¹³C", "count": 2, "role": "the one with the most spin in HSE06", "place_Å": "1.35 -0.56 1.35", "neighbours": "3 C at 1.51 to 1.54 Å and 1 Si at 1.99 Å", "spin_on_each_atom": {"HSE06": 0.232, "DD-PBE0": 0.224, "r²SCAN": 0.213, "PBEsol": 0.189}, "spin_in_its_sphere_in_HSE06": {"s": 0.017, "p": 0.146}, "isotropic_a_MHz": {"HSE06": 94.0, "DD-PBE0": 87.7, "r²SCAN": 93.5, "PBEsol": 67.3}, "core's_part_of_a_in_HSE06_MHz": -30.0, "axial_b_MHz": {"HSE06": 26.8, "DD-PBE0": 25.8, "r²SCAN": 25.1, "PBEsol": 21.5}, "principal_values_in_HSE06_MHz": [148, 67.6, 66.8], "axis_of_b_in_HSE06": "-0.57 0.59 -0.57"}, {"nucleus": "¹³C", "count": 4, "place_Å": "-0.55 1.32 1.34", "from_the_nearest_atom_with_the_most_spin_Å": 2.68, "neighbours": "3 C at 1.51 to 1.55 Å and 1 Si at 1.96 Å", "spin_on_each_atom": {"HSE06": 0.051, "DD-PBE0": 0.05, "r²SCAN": 0.047, "PBEsol": 0.049}, "spin_in_its_sphere_in_HSE06": {"s": 0.004, "p": 0.032}, "isotropic_a_MHz": {"HSE06": 19.9, "DD-PBE0": 18.5, "r²SCAN": 18.7, "PBEsol": 16.9}, "core's_part_of_a_in_HSE06_MHz": -6.49, "axial_b_MHz": {"HSE06": 6.11, "DD-PBE0": 5.93, "r²SCAN": 5.8, "PBEsol": 5.6}, "principal_values_in_HSE06_MHz": [32.1, 13.9, 13.6], "axis_of_b_in_HSE06": "-0.59 0.68 0.44"}, {"nucleus": "¹³C", "count": 4, "place_Å": "-1.34 2.25 -3.14", "from_the_nearest_atom_with_the_most_spin_Å": 2.46, "neighbours": "4 C at 1.53 to 1.55 Å", "spin_on_each_atom": {"HSE06": 0.019, "DD-PBE0": 0.018, "r²SCAN": 0.019, "PBEsol": 0.017}, "spin_in_its_sphere_in_HSE06": {"s": 0.002, "p": 0.013}, "isotropic_a_MHz": {"HSE06": 10.2, "DD-PBE0": 9.72, "r²SCAN": 11.2, "PBEsol": 8.05}, "core's_part_of_a_in_HSE06_MHz": -2.78, "axial_b_MHz": {"HSE06": 2.77, "DD-PBE0": 2.75, "r²SCAN": 2.93, "PBEsol": 2.52}, "principal_values_in_HSE06_MHz": [15.7, 7.46, 7.36], "axis_of_b_in_HSE06": "-0.49 0.62 -0.61"}, {"nucleus": "¹³C", "count": 2, "place_Å": "-3.11 0.46 -3.11", "from_the_nearest_atom_with_the_most_spin_Å": 2.48, "neighbours": "4 C at 1.54 to 1.56 Å", "spin_on_each_atom": {"HSE06": 0.015, "DD-PBE0": 0.015, "r²SCAN": 0.016, "PBEsol": 0.014}, "spin_in_its_sphere_in_HSE06": {"s": 0.002, "p": 0.011}, "isotropic_a_MHz": {"HSE06": 8.79, "DD-PBE0": 8.42, "r²SCAN": 9.93, "PBEsol": 7.05}, "core's_part_of_a_in_HSE06_MHz": -2.2, "axial_b_MHz": {"HSE06": 2.16, "DD-PBE0": 2.14, "r²SCAN": 2.27, "PBEsol": 1.96}, "principal_values_in_HSE06_MHz": [13.1, 6.72, 6.55], "axis_of_b_in_HSE06": "0.61 -0.51 0.61"}, {"nucleus": "¹³C", "count": 2, "place_Å": "-2.19 -0.42 -2.19", "from_the_nearest_atom_with_the_most_spin_Å": 1.54, "neighbours": "4 C at 1.54 to 1.56 Å", "spin_on_each_atom": {"HSE06": -0.001, "DD-PBE0": 0.0, "r²SCAN": -0.002, "PBEsol": 0.002}, "spin_in_its_sphere_in_HSE06": {"s": -0.001, "p": -0.003}, "isotropic_a_MHz": {"HSE06": -8.09, "DD-PBE0": -7.39, "r²SCAN": -7.86, "PBEsol": -5.36}, "core's_part_of_a_in_HSE06_MHz": 0.48, "axial_b_MHz": {"HSE06": 0.66, "DD-PBE0": 0.68, "r²SCAN": 0.69, "PBEsol": 0.71}, "principal_values_in_HSE06_MHz": [-9.01, -8.49, -6.76], "axis_of_b_in_HSE06": "0.68 -0.29 0.68"}, {"nucleus": "¹³C", "count": 4, "place_Å": "-2.25 1.37 -0.45", "from_the_nearest_atom_with_the_most_spin_Å": 1.51, "neighbours": "4 C at 1.51 to 1.56 Å", "spin_on_each_atom": {"HSE06": 0.006, "DD-PBE0": 0.006, "r²SCAN": 0.006, "PBEsol": 0.009}, "spin_in_its_sphere_in_HSE06": {"s": -0.001, "p": 0.002}, "isotropic_a_MHz": {"HSE06": -5.58, "DD-PBE0": -4.87, "r²SCAN": -5.21, "PBEsol": -2.77}, "core's_part_of_a_in_HSE06_MHz": -0.66, "axial_b_MHz": {"HSE06": 1.81, "DD-PBE0": 1.8, "r²SCAN": 1.9, "PBEsol": 1.7}, "principal_values_in_HSE06_MHz": [-7.53, -7.25, -1.97], "axis_of_b_in_HSE06": "-0.63 0.77 0.05"}], "agreement_between_methods": {"about": "Each is against HSE06. The overlap is 1 − Σ|s − s′|/Σ(|s| + |s′|) over all atoms, and is 1 where their spins are the same. The counts and the mean are over the shells above that have a principal value of 5 MHz or more in HSE06, and the mean is of the changes' sizes, in the principal value whose axis lies nearest to that of HSE06's largest.", "DD-PBE0": {"overlap_of_the_atoms'_spins": 0.98, "shells_with_the_same_sign_of_a": "7 of 7", "same_strongest_shell": true, "mean_change_in_the_largest_principal_value_percent": 7}, "r²SCAN": {"overlap_of_the_atoms'_spins": 0.94, "shells_with_the_same_sign_of_a": "7 of 7", "same_strongest_shell": true, "mean_change_in_the_largest_principal_value_percent": 8}, "PBEsol": {"overlap_of_the_atoms'_spins": 0.9, "shells_with_the_same_sign_of_a": "7 of 7", "same_strongest_shell": true, "mean_change_in_the_largest_principal_value_percent": 28}}, "host_crystal": {"space_group": "Fd-3m", "primitive_cell_Å": ["0.0000 1.7799 -1.7799", "-1.7799 -1.7799 0.0000", "0.0000 1.7799 1.7799"], "supercell_matrix": [[-3, 0, 3], [-3, 0, -3], [-3, -6, -3]], "nearest_image_Å": 10.7}, "run_times": ["a rough start in PBEsol or PBEsol+U, an HSE06 relaxation, and the couplings in HSE06 and then in the three other methods, in VASP (215 atoms): 1,883 s on 16 vCPUs (Intel Xeon)."]}